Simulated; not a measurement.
{"formula": "BaMnAsO6", "space_group": "P312", "property": "magnetic ordering temperature, exchange couplings and magnons", "method": {"name": "r²SCAN linear response, with a classical Monte Carlo", "program": "The DFT code and UppASD 6.0.2"}, "notes": ["The spins are turned slightly, with all the electrons free to relax, and the energy is mapped on E = −Σ J e·e over pairs of unit vectors, so a positive J favours parallel spins.", "The response leaves out the U with which the crystal was relaxed.", "The Curie–Weiss temperature is much rougher than an ordering temperature, and can have the wrong sign where couplings compete.", "A coupling's neighbours are the number of such pairs that an atom of its first site has, on average.", "The remaining notes are on the crystal's structure and ground state.", "r²SCAN+U can choose the wrong magnetic order, or give one to a crystal that really has none."], "caution": "Some of these results are doubtful; see the notes after them.", "values": {"curie_temperature_K": 223, "mean_field_temperature_K": 321, "curie_weiss_temperature_K": 321, "model_keeps_the_order": true, "magnon_bandwidth_meV": 126, "spin_wave_stiffness_meV_Å2": 307, "exchange_stiffness_pJ_per_m": 2.0, "mean_spins_with_what_they_induce_μB": {"Mn": 2.0}, "chief_couplings": [{"pair": "Mn–Mn", "distance_Å": 4.94, "neighbours": 6, "J_meV": 12.4}, {"pair": "Mn–Mn", "distance_Å": 7.64, "neighbours": 6, "J_meV": 0.8}, {"pair": "Mn–Mn", "distance_Å": 7.64, "neighbours": 6, "J_meV": 0.0}, {"pair": "Mn–Mn", "distance_Å": 9.87, "neighbours": 6, "J_meV": 0.42}]}, "structure": {"cell": {"a": 4.936, "c": 5.832}, "sites": [["Ba", "1a", 0, 0, 0], ["Mn", "1d", "1/3", "2/3", 0.5], ["As", "1f", "2/3", "1/3", 0.5], ["O", "6l", 0.394, 0.0072, 0.3193]], "relaxed_in": "r²SCAN+U (U = 1.7 eV on Mn)", "starting_structure": "a calculated one from the Alexandria database"}, "ground_state": {"method": "r²SCAN+U", "program": "dft", "energy_above_hull_meV_per_atom": 121, "magnetic_order": "ferromagnetic"}, "notes_on_the_results": {"notes": ["An oxide or a halide without a gap is often a false metal, whose couplings can be far from the real crystal's.", "In this calculation it is a metal.", "All of one atom's couplings add up to: Mn +82.9 meV. The model fades them out between 12 and 24 Å, and each sum is of the faded ones, though the chief couplings are given whole.", "In the model this order is stable against every small turn, so no spiral, canting or other order lies lower.", "The magnons are from linear spin-wave theory without anisotropy. Their stiffness is the geometric mean of three principal values that run from 92 to 560 meV Å². The higher magnons would be broadened by the electrons' spin flips.", "The response is on a k-mesh of 900 points, with a smearing of 0.1 eV.", "A metal's distant couplings converge slowly. In our test on 142 metals of up to 16 atoms, by the force theorem, a k-mesh 1.5 times as fine, with the couplings faded out by 36 Å, changed the mean-field temperature by a median 1%. It changed those stiffnesses and magnon speeds that we would give as values by a median 3%, and one in ten by over 14%, and it reversed the order's stability against small turns in 9 of the metals.", "The remaining notes are on the crystal's structure and ground state.", "The Mn ions lie on a symmetry axis and, by a rough count from the net moment, may have their d level partly filled, and no run started from a Jahn–Teller distortion that alternates from ion to ion. So r²SCAN+U could have missed a gap that needs such a distortion, or an order of the orbitals or charges.", "The crystal comes out as a metal with its U, which suits insulators: a U favours moments, and an order of charges or orbitals that would open a gap can be missed."]}, "run_times": {"this_property": ["r²SCAN single point (9 atoms, 150 k-points, spin-polarised, light settings): 20 s on 4 vCPUs (AMD EPYC).", "r²SCAN single point with exchange couplings (9 atoms, 900 k-points, spin-polarised): 21 min on 4 vCPUs (Intel Xeon).", "UppASD, classical Heisenberg Monte Carlo temperature scan with the model's ground state and spin waves (1 spin and 232 couplings per cell, supercells of some thousands of spins): 2.7 min on 2 vCPUs (AMD EPYC).", "Together these used 91 vCPU-minutes."]}}